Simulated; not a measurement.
{"formula": "Ba4BiPO", "space_group": "I4mm", "property": "Seebeck coefficient against doping and temperature", "of": {"carriers": "holes"}, "method": {"name": "Boltzmann equation at a constant relaxation time, on HSE06's bands with spin–orbit coupling, as our own script fitted them to its levels and r²SCAN's", "program": "The DFT code and BoltzTraP2 26.3.1", "known_error": "In our tests on 16 doped crystals with gaps under 1 eV in r²SCAN, it missed 66 measured coefficients by 20 μV/K in the median, and nine in ten by under 70. Our checks add no k-points between the lines that a note describes, so a value can occasionally be off by several times what they show, above all where many bands cross near an edge, as in a supercell."}, "notes": ["Each mass is that of one parabolic band with as many holes and the same conductivity or Seebeck coefficient. Those are of the holes alone, and count the undoped crystal's own among them.", "The values without an axis are for grains of all orientations side by side.", "While one sign of carrier conducts, the coefficient depends on how the relaxation time changes with energy, and not on its length. The second set of values has scattering in proportion to the density of states, which in doped crystals missed measurements by more, nearly always falling short, and sometimes had the wrong sign.", "The highest power factor is sought among the dopings of 10¹⁷ to 10²¹ per cm³ that give the coefficient the carriers' own sign, and leave the Fermi level within 0.5 eV of the gap.", "Doping only moves the Fermi level in the static crystal's bands, which is crude at 10²¹ per cm³. Phonon drag and polarons are left out, and whether the crystal can be so doped or so heated isn't calculated.", "The remaining notes are on the crystal's structure and ground state.", "The ground state's two gaps alone don't show whether spin–orbit coupling has inverted the bands.", "Without spin–orbit coupling, the gap in r²SCAN+rVV10 of a compound of Pb, Bi or Po can be far wider than the real one, as it is in PbTe and Bi₂Te₃.", "With spin–orbit coupling a gap in r²SCAN+rVV10 is usually too narrow, unless the bands are inverted, so it needn't be nearer the real one than the gap without."], "caution": "Some of these results are doubtful; see the notes after them.", "values": {"net_doping_per_cm3": [1e+18, 1e+19, 1e+20, 1e+21], "seebeck_coefficient_microvolt_per_K": {"300 K": [366, 183, 62, 12], "600 K": [469, 277, 114, 34], "900 K": [344, 334, 159, 58]}, "seebeck_coefficient_with_scattering_by_density_of_states_microvolt_per_K": {"300 K": [305, 123, 20, -27], "600 K": [396, 205, 51, -35], "900 K": [237, 257, 86, -32]}, "seebeck_coefficient_by_axis_microvolt_per_K": {"a": {"300 K": [367, 184, 64, 9], "600 K": [471, 279, 116, 31], "900 K": [352, 335, 160, 54]}, "c": {"300 K": [354, 167, 21, null], "600 K": [432, 238, 67, null], "900 K": [170, 294, 132, 144]}}, "conductivity_over_relaxation_time_1e18_per_ohm_m_s": {"300 K": [0.096, 0.9, 6.5, 23], "600 K": [0.075, 0.73, 5.7, 22], "900 K": [0.081, 0.58, 4.8, 21]}, "conductivity_over_relaxation_time_by_axis_1e18_per_ohm_m_s": {"a": {"300 K": [0.14, 1.3, 9.4, 33], "600 K": [0.11, 1.0, 8.3, 32], "900 K": [0.12, 0.84, 7.0, 30]}, "c": {"300 K": [0.016, 0.14, 0.66, null], "600 K": [0.01, 0.095, 0.53, null], "900 K": [0.011, 0.064, 0.43, 2.4]}}, "undoped_seebeck_coefficient_microvolt_per_K": {"300 K": -39, "600 K": -42, "900 K": -45}, "undoped_seebeck_coefficient_with_scattering_by_density_of_states_microvolt_per_K": {"300 K": -216, "600 K": -159, "900 K": -126}, "undoped_seebeck_coefficient_by_axis_microvolt_per_K": {"a": {"300 K": -10, "600 K": -21, "900 K": -32}, "c": {"300 K": -392, "600 K": -308, "900 K": -248}}, "undoped_conductivity_over_relaxation_time_1e18_per_ohm_m_s": {"300 K": 1.6e-06, "600 K": 0.0035, "900 K": 0.058}, "undoped_conductivity_over_relaxation_time_by_axis_1e18_per_ohm_m_s": {"a": {"300 K": 2.3e-06, "600 K": 0.0049, "900 K": 0.081}, "c": {"300 K": 3.6e-07, "600 K": 0.00075, "900 K": 0.011}}, "undoped_carriers_of_each_sign_per_cm3": {"300 K": 8200000000000.0, "600 K": 2.2e+16, "900 K": 4.4e+17}, "fermi_level_below_the_valence_band_top_eV": {"300 K": [-0.04, 0.03, 0.16, 0.49], "600 K": [-0.16, -0.03, 0.14, 0.47], "900 K": [-0.28, -0.11, 0.1, 0.44]}, "conductivity_mass_in_electron_masses": {"300 K": [0.29, 0.31, 0.43, 1.2], "600 K": [0.37, 0.39, 0.49, 1.3], "900 K": [0.48, 0.49, 0.58, 1.3]}, "seebeck_mass_in_electron_masses": {"300 K": [0.37, 0.38, 0.46, 0.38], "600 K": [0.42, 0.42, 0.46, 0.57], "900 K": [0.45, 0.45, 0.48, 0.65]}, "highest_power_factor_over_relaxation_time_1e10_W_per_m_K2_s": {"300 K": 3.2, "600 K": 8.0, "900 K": 12}, "doping_at_that_power_factor_per_cm3": {"300 K": 2e+19, "600 K": 5e+19, "900 K": 1e+20}, "seebeck_coefficient_at_that_power_factor_microvolt_per_K": {"300 K": 128, "600 K": 152, "900 K": 162}, "gap_of_these_bands_eV": 0.69}, "structure": {"cell": {"a": 5.148, "c": 18.263}, "sites": [["Ba", "2a", 0, 0, 0], ["Ba", "2a", 0, 0, 0.3603], ["Ba", "4b", 0, 0.5, 0.1601], ["Bi", "2a", 0, 0, 0.8055], ["P", "2a", 0, 0, 0.536], ["O", "2a", 0, 0, 0.1389]], "relaxed_in": "r²SCAN+rVV10", "starting_structure": "a calculated one from the Open Quantum Materials Database"}, "ground_state": {"method": "r²SCAN+rVV10", "program": "dft", "energy_above_hull_meV_per_atom": 2, "magnetic_order": "none"}, "notes_on_the_results": {"notes": ["The bands are r²SCAN's, corrected by a fit to HSE06's own levels at 51 k-points. Near the edges the fit misses a point that is left out of it by about 8 meV, on average.", "The bands have a gap of 0.69 eV, against a gap of 0.51 eV in r²SCAN with spin–orbit coupling.", "Within 0.3 eV of their top, the valence bands have maxima at the zone-boundary point k = (0, 0, 1) (one valley). Here k is in the reciprocal axes of the conventional cell. Valleys with a barrier of under 15 meV between them count as one. Where two bands cross, the interpolation can make the crossing look like a valley.", "The sums count the calculated bands' states within 1.2 eV of the band edges, with BoltzTraP2's limit on the Fermi function's argument (fd._FD_XMAX) set to 60. For the second set, our script finds the mean squared velocity at each energy in bins of 0.005 meV, on up to eight randomly shifted k-meshes.", "BoltzTraP2 interpolated the bands from 152 k-points that symmetry leaves distinct, and misses further points near the edges by about 1 meV. The crystal's lattice planes lie up to 9.1 Å apart, so each k-point near a band edge was put on a line of 12 across the zone, at right angles to those planes. As a check, the sums were repeated with lines of half as many, and with a Fourier series that is smoother from one line to the next, each time with other random shifts. That changes the given tables of Seebeck coefficients and conductivities by 5% or less, with a coefficient's size taken as at least 86 μV/K and at most 500. Any that it changes by over 5%, or doesn't give, is null, as is an axis's coefficient wherever its conductivity is. So is any mass or power factor that rests on one, or itself changes by over 10%, or whose best doping isn't settled.", "The undoped crystal's own electrons and holes change the coefficient by 10 μV/K or more up to 10¹⁸ per cm³ at 900 K, and the second set's often at heavier doping and lower temperature too. Those values hang on the gap, and on giving electrons and holes the same relaxation time.", "The undoped values hang on the gap, and the coefficient above all on the assumption that electrons and holes have the same relaxation time. At 300 and 600 K they hold only for a perfect crystal, since a real one's defects can outnumber so few carriers."]}, "run_times": {"this_property": ["r²SCAN single point, 2 runs (7 atoms): 9 s (75 k-points) and 12 s (147 k-points) on 4 vCPUs (AMD EPYC).", "r²SCAN single point with band energies, 2 runs (7 atoms, 100 k-points): 10 s (bands at 3 k-points) and 18 s (bands at 61 k-points) on 4 vCPUs (AMD EPYC).", "r²SCAN+SOC single point with band energies, 3 runs (7 atoms, 72 k-points): from 10 s (bands at 20 k-points) to 18 s (bands at 43 k-points) on 16 vCPUs (AMD EPYC), summing to 42 s.", "r²SCAN+SOC single point with band energies, 2 runs (7 atoms, 72 k-points): 14 s (bands at 7 k-points) and 16 s (bands at 6 k-points) on 4 vCPUs (AMD EPYC).", "Gaussian-process model of a hybrid's correction to the bands, 3 runs: 1 to 2 s each on 4 vCPUs (AMD EPYC), summing to 5 s.", "HSE06+SOC single point with band energies, 2 runs (7 atoms, 25 k-points, light settings): 1.7 min (bands at 20 k-points) and 2.0 min (bands at 25 k-points) on 16 vCPUs (AMD EPYC).", "r²SCAN+SOC single point with band energies (7 atoms, 72 k-points, bands at 84 k-points): 32 s on 16 vCPUs (Intel Xeon).", "BoltzTraP2, band interpolation and Boltzmann transport, 3 runs (7 atoms, 18 bands): from 20 s to 27 s (both of those: 152 irreducible k-points) on 4 vCPUs (AMD EPYC), summing to 71 s.", "BoltzTraP2, band interpolation and search for valleys (7 atoms, 18 bands, 74 irreducible k-points): 5 s on 4 vCPUs (AMD EPYC).", "Together these used 90 vCPU-minutes."]}}